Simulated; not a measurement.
{"formula": "TlAgTe", "space_group": "Pnma", "property": "point defect", "of": {"defect": "Tl vacancy"}, "method": {"name": "HSE06 supercell at one k-point, with the atoms held where r²SCAN+rVV10 left them after a search in PBEsol, and corrected for its size", "program": "VASP 6.6.1, with our DFT code for the band gap and the permittivities, and pydefect 0.10.1 for the correction"}, "notes": ["Charges from +1 to −1 were calculated, in a supercell of 48 atoms whose images lie 11.7 Å apart. There, at one mean-value k-point, away from Γ, VASP relaxed six defect structures with PBEsol, and then, with r²SCAN+rVV10, the best at each charge that the defect held. A relaxation stops, often at its first step in the second functional, once it is predicted to gain under 4 meV more in the first or 8 meV in the second, and that gain is counted. One that runs out of steps may have up to 50 meV left. The size correction (after Kumagai and Oba) uses a static permittivity of 30 to 44 by axis.", "A shallow level's depth isn't the hybrid's own, since the model takes its mass and permittivity from the study in r²SCAN.", "The remaining notes are on the crystal's structure and ground state.", "r²SCAN+rVV10 puts Cu's and Ag's filled d levels too high, so such a compound's gap is typically 0.6 to 1.1 eV too narrow, and can close.", "With spin–orbit coupling a gap in r²SCAN+rVV10 is usually too narrow, so it needn't be nearer the real one than the gap without."], "caution": "Some of these results are doubtful; see the notes after them.", "structure": {"cell": {"a": 8.696, "b": 4.885, "c": 7.823}, "sites": [["Tl", "4c", 0.0144, 0.25, 0.1761], ["Ag", "4c", 0.335, 0.25, 0.916], ["Te", "4c", 0.1842, 0.25, 0.6013]], "relaxed_in": "r²SCAN+rVV10", "starting_structure": "a measured one from the Crystallography Open Database"}, "values": {"host_band_gap_eV": 1.08, "stable_charges": [0, -1], "transition_levels": [{"charges": "0/-1", "above_valence_band_eV": 0.0, "below_conduction_band_eV": 1.08, "kind": "shallow acceptor"}]}, "ground_state": {"method": "r²SCAN+rVV10", "program": "our DFT code", "energy_above_hull_meV_per_atom": 0, "magnetic_order": "none"}, "repeats": [{"of": "the study of a defect in HSE06", "report": ["Our DFT code repeated one HSE06 run for each charge that counts, on the structure that was picked from VASP's runs, with its own PAW files. Counting from the valence-band top, it has (0/−1) shallow, under 0.01 eV from the valence-band top by a hydrogen-like model (shallow, under 0.01 eV from the valence-band top by a hydrogen-like model). VASP's values are in brackets. Any hydrogen-like estimate comes from our DFT code's own mass. The gap, the step from the supercell's k-point to the true valence-band top and the permittivity weren't repeated. Our DFT code's orbitals weren't examined, so VASP's runs decide which states count. A shallow level is a hydrogen-like estimate, and the search for a deeper state wasn't repeated.", "VASP finds no donor level, and the states that our DFT code repeated give none.", "The repeat doesn't remove any doubt that the notes give."], "run_times": {"this_calculation": ["Our DFT code, HSE06 single point, 2 runs (1 k-point): 58 s (47 atoms, charged cell) and 90 s (48 atoms) on 16 vCPUs (Intel Xeon).", "pydefect, finite-size charge corrections: 2 s on 4 vCPUs (AMD EPYC).", "Our DFT code, r²SCAN+rVV10 single point with band energies (12 atoms, 72 k-points, bands at 26 k-points): 12 s on 16 vCPUs (Intel Xeon).", "Together these used 43 vCPU-minutes."]}}], "notes_on_the_results": {"notes": ["VASP then ran HSE06 on two of the defect's structures and on the perfect cell, with the atoms held. Those are the states that were stable in r²SCAN or might become so, and the hybrid hasn't tested any other charge. The valence-band top is the perfect cell's highest level, moved by r²SCAN's step from its k-point to the true top, and the gap of 1.1 eV is HSE06's by our DFT code. These values leave out spin–orbit coupling, which narrows the ground state's gap by 0.25 eV.", "As the Fermi level rises through the gap, the defect's charge goes from 0 to −1. (0/−1) is shallow: no deeper state of its hole was found, and a hydrogen-like model with a calculated band mass of 0.55 free-electron masses binds it by under 0.01 eV. No positive state was found to be stable in the gap.", "Counting from the valence-band top, the study from r²SCAN+rVV10's energies, in the same gap, has (0/−1) shallow, under 0.01 eV from the valence-band top by a hydrogen-like model.", "At a charge of −1, its 6 nearest Ag (at first 3.35 to 3.96 Å away) move by under 0.05 Å on average, its 6 nearest Te (at first 3.46 to 3.64 Å away) move by under 0.05 Å on average, and its 2 nearest Tl (at first 3.69 Å away) move about 0.15 Å inwards.", "In HSE06 some of the charge is in a band at a charge of 0, so that state is left out.", "These further numbers aren't settled. A state at a charge of 0 isn't counted, since some of the charge is in a band. If it is counted, then by HSE06's own states, at 0 and −1, (0/−1) lies 0.03 eV inside the valence band. The energy of so spread a hole depends on the cell. At its one k-point, the perfect crystal's highest filled level lies 0.20 eV below the valence-band top, and the hole gains up to 0.10 eV by exchange with itself."], "on_the_method": {"known_error": "This sort of defect wasn't checked systematically, but donors' levels deeper than 0.1 eV were 0.3 eV from measured ones on average, and anion vacancies' 0.5 eV."}}, "run_times": {"this_property": ["Our DFT code, r²SCAN single point, 2 runs (12 atoms): 9 s (45 k-points) and 13 s (128 k-points) on 4 vCPUs (Intel Xeon 6975P-C).", "Our DFT code, r²SCAN single point with band energies, 5 runs (12 atoms, 72 k-points): from 12 s (bands at 10 k-points) to 38 s (bands at 87 k-points) on 4 vCPUs, summing to 1.9 min.", "Our DFT code, HSE06 single point with band energies (12 atoms, 54 k-points, bands at 8 k-points): 5.2 min on 16 vCPUs (AMD EPYC).", "Our DFT code, HSE06 single point (12 atoms, 54 k-points): 2.1 min on 16 vCPUs (AMD EPYC).", "Our DFT code, r²SCAN single point with band energies (12 atoms, 72 k-points, bands at 4 k-points): 17 s on 4 vCPUs (AMD EPYC).", "Our DFT code, r²SCAN DFPT Γ-point phonons, permittivity and Born charges with their ground state (12 atoms, 72 k-points, 270-point k-mesh for the density and further k-points of its own for the field's response): 3.3 min on 16 vCPUs (AMD EPYC).", "pydefect, finite-size charge corrections, 6 runs: 2 to 3 s each on 4 vCPUs (AMD EPYC), summing to 15 s.", "Its runs, timed or not, include those on the perfect crystal, and the semilocal search for the defect's structures."]}}